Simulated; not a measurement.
{"formula": "MgAu2(SO4)4", "space_group": "Fdd2", "property": "dielectric response", "method": {"name": "r²SCAN perturbation theory, at 0 K", "program": "dft", "known_error": "In our tests against measurements, in r²SCAN, electronic permittivities under 5, in transition metals' compounds, were typically 10% off (4 crystals), and static ones under 20 were 4% off (85, mostly measured at room temperature)."}, "notes": ["The indices and the reflectance, at normal incidence, hold well below the gap and above the vibrations, and the polarisability is by Clausius and Mossotti's relation. A single permittivity is a mean over directions, and the single index and the reflectance follow from the mean electronic permittivity. The principal indices are listed lowest first, and the birefringence is their spread.", "Tensors have x along a and y in the plane of a and b, and a Born tensor is that of the atom at its site's listed position, with a row for each direction of the field. An element's sites are numbered in the structure's order.", "The listed frequencies are harmonic, at Γ and transverse, with each degenerate set given once. Stability away from Γ wasn't calculated.", "The static permittivity is for a cell that keeps its shape, so it leaves out any part from a piezoelectric strain.", "The values leave out spin–orbit coupling.", "The remaining notes are on the crystal's structure and ground state.", "In our tests on compounds of Rh, Ir, Pd, Pt or Au with oxygen or a halogen, the gap in r²SCAN was typically 30 to 50% narrower than HSE06's, which may itself be too wide."], "values": {"static_permittivity": 5.75, "electronic_permittivity": 3.2, "ionic_permittivity": 2.54, "refractive_index": 1.79, "principal_refractive_indices": [1.535, 1.882, 1.928], "birefringence": 0.392, "reflectance_below_the_gap": 0.08, "electronic_polarisability_Å3_per_formula_unit": 31.9, "static_permittivity_tensor": [[6.98, 0, 0], [0, 3.66, 0], [0, 0, 6.6]], "electronic_permittivity_tensor": [[3.72, 0, 0], [0, 2.36, 0], [0, 0, 3.54]], "born_charges_e": [{"site": "Mg", "mean": 3.01, "tensor": [[3.13, -0.03, 0], [-0.11, 2.7, 0], [0, 0, 3.22]]}, {"site": "Au", "mean": 2.19, "tensor": [[3.02, -0.39, 0.67], [-0.22, 1.06, 0.45], [0.71, 0.73, 2.5]]}, {"site": "S1", "mean": 3.65, "tensor": [[4.41, -2.01, 0.22], [0.38, 2.47, 0.33], [0.28, -1.6, 4.08]]}, {"site": "S2", "mean": 3.42, "tensor": [[4.21, 2.24, -0.26], [-0.43, 2.42, 0.24], [-0.1, -2.06, 3.62]]}, {"site": "O1", "mean": -1.25, "tensor": [[-2.64, -0.93, -0.28], [-0.06, -0.63, -0.09], [0.38, 0.28, -0.47]]}, {"site": "O2", "mean": -1.34, "tensor": [[-2.87, 0.92, -0.29], [0.04, -0.6, 0.04], [0.22, -0.24, -0.56]]}, {"site": "O3", "mean": -1.46, "tensor": [[-1.03, 0.35, 0.01], [-0.12, -1.23, -0.73], [-0.19, -0.44, -2.13]]}, {"site": "O4", "mean": -1.51, "tensor": [[-1.95, -0.34, 0.44], [-0.64, -1.24, 0.26], [0.56, 0.79, -1.35]]}, {"site": "O5", "mean": -1.36, "tensor": [[-0.79, 0.45, -0.87], [-0.06, -0.69, -0.02], [-0.41, 0.77, -2.62]]}, {"site": "O6", "mean": -1.14, "tensor": [[-0.94, -0.43, 0.07], [0.13, -1.09, -0.41], [0.11, 0.08, -1.39]]}, {"site": "O7", "mean": -1.2, "tensor": [[-0.78, 0.46, -0.91], [-0.05, -0.57, 0.01], [-0.37, 0.75, -2.24]]}, {"site": "O8", "mean": -1.51, "tensor": [[-2.22, 0.51, -0.02], [0.78, -1.26, 0.03], [-0.24, 0.45, -1.06]]}], "infrared_active_frequencies_cm-1": [37, 46, 60, 63, 73, 78, 85, 88, 90, 96, 101, 108, 109, 125, 131, 133, 134, 144, 148, 150, 168, 169, 189, 195, 200, 213, 214, 221, 225, 237, 256, 260, 261, 276, 276, 282, 287, 289, 292, 293, 296, 317, 320, 328, 335, 350, 355, 398, 433, 435, 435, 440, 442, 544, 549, 552, 556, 561, 565, 570, 570, 571, 574, 576, 580, 584, 585, 587, 605, 608, 614, 656, 660, 673, 699, 703, 706, 868, 870, 883, 918, 921, 922, 951, 951, 956, 961, 966, 1032, 1155, 1159, 1162, 1178, 1202, 1234, 1289, 1296, 1303, 1325, 1325, 1327], "permittivity_that_each_adds": [0.02, 0.0, 0.02, 0.01, 0.05, 0.0, 0.01, 0.01, 0.01, 0.0, 0.0, 0.01, 0.0, 0.01, 0.0, 0.01, 0.06, 0.02, 0.0, 0.0, 0.02, 0.03, 0.06, 0.0, 0.0, 0.0, 0.0, 0.01, 0.0, 0.04, 0.05, 0.33, 0.01, 0.0, 0.02, 0.0, 0.05, 0.0, 0.03, 0.09, 0.05, 0.14, 0.06, 0.02, 0.0, 0.44, 0.02, 0.0, 0.0, 0.0, 0.0, 0.01, 0.0, 0.0, 0.0, 0.0, 0.0, 0.01, 0.0, 0.06, 0.0, 0.0, 0.0, 0.04, 0.0, 0.01, 0.0, 0.0, 0.0, 0.0, 0.0, 0.0, 0.0, 0.0, 0.0, 0.01, 0.02, 0.09, 0.25, 0.01, 0.0, 0.08, 0.0, 0.0, 0.0, 0.01, 0.03, 0.0, 0.0, 0.0, 0.04, 0.06, 0.0, 0.0, 0.0, 0.01, 0.01, 0.02, 0.0, 0.0, 0.02], "other_optical_frequencies_cm-1": [59, 82, 92, 95, 112, 142, 170, 181, 197, 207, 254, 262, 276, 289, 325, 341, 400, 432, 545, 562, 569, 578, 590, 606, 670, 716, 895, 923, 947, 1004, 1164, 1172, 1337, 1375], "highest_polar_longitudinal_frequency_cm-1": 1355}, "structure": {"cell": {"a": 14.515, "b": 16.761, "c": 10.364}, "sites": [["Mg", "8a", 0, 0, 0.0002], ["Au", "16b", 0.0946, 0.1222, 0.5499], ["S", "16b", 0.0565, 0.1272, 0.2594], ["S", "16b", 0.1122, 0.3798, 0.0949], ["O", "16b", 0.0283, 0.3257, 0.0711], ["O", "16b", 0.0298, 0.3228, 0.7782], ["O", "16b", 0.0492, 0.074, 0.1505], ["O", "16b", 0.0626, 0.0756, 0.8713], ["O", "16b", 0.0665, 0.0732, 0.3767], ["O", "16b", 0.0939, 0.4414, 0.1867], ["O", "16b", 0.1215, 0.1741, 0.7176], ["O", "16b", 0.1191, 0.434, 0.5034]], "relaxed_in": "r²SCAN", "starting_structure": "a calculated one from the Materials Project"}, "ground_state": {"method": "r²SCAN", "program": "dft", "energy_above_hull_meV_per_atom": 0, "magnetic_order": "none"}, "notes_on_the_results": {"notes": ["Of the 2.54 that the ions add to the mean permittivity, 0.44 comes from the vibration at 350 cm⁻¹ (kinetic energy 43% O, 38% Mg and 12% S), 0.33 from that at 260 cm⁻¹ (44% O, 41% Mg and 12% S) and 0.25 from that at 870 cm⁻¹ (70% O and 30% S). The polar vibrations' mean frequency, weighted by what each adds and taken over inverse squares, is 287 cm⁻¹. That leaves out those under 88 cm⁻¹, which together add only 0.10.", "The lowest optical vibration's kinetic energy is 54% Au, 32% O and 14% S, and the highest one's 57% O and 43% S."]}, "run_times": {"this_property": ["r²SCAN DFPT Γ-point phonons, permittivity and Born charges with their ground state (46 atoms, 3×3×3 k-mesh, further k-points of its own for the field's response): 3.6 min on 16 vCPUs (AMD EPYC)."]}}